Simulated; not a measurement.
{"formula": "AgZrGe2O7", "space_group": "C2", "property": "electric field gradients and quadrupole couplings", "method": {"name": "r²SCAN", "program": "dft", "known_error": "In our tests on 74 crystals, none a known magnet or with a U, 83 quadrupole couplings lay typically 10% from the measured ones, but small ones can be far off, and in four salts with nearly degenerate d orbitals Fe's Mössbauer splittings were mostly 1.6 to 3 times too large."}, "notes": ["The gradients are for atoms at rest. Vzz is the tensor's principal value of largest size. A coupling is the size of eQVzz/h, for the isotope's tabulated quadrupole moment Q (Stone, IAEA, INDC(NDS)-0833, 2021). A site's number counts its element's sites in the structure's order.", "The gradients are those of the magnetic state, whose order, uneven filling of the orbitals or slight distortion can give a site a gradient or an asymmetry that the structure's symmetry forbids. Where it makes a site's atoms differ, the largest is given. An NQR line leaves out the hyperfine field of that order, which would split it.", "The remaining notes are on the crystal's structure and ground state.", "r²SCAN can choose the wrong magnetic order, or give one to a crystal that really has none."], "caution": "Some of these results are doubtful; see the notes after them.", "values": {"sites": {"Ag": {"Vzz_1e21_V_per_m2": -11.6, "asymmetry": 0.15}, "Zr": {"Vzz_1e21_V_per_m2": 6.52, "asymmetry": 0.29, "isotope": "91Zr", "quadrupole_coupling_size_MHz": 27.8, "highest_NQR_line_MHz": 8.19}, "Ge": {"Vzz_1e21_V_per_m2": 3.44, "asymmetry": 0.32, "isotope": "73Ge", "quadrupole_coupling_size_MHz": 16.3, "highest_NQR_line_MHz": 2.7}, "O1": {"Vzz_1e21_V_per_m2": 11.4, "asymmetry": 0.54, "Vzz_axis": "at 23° to its shortest bond (to Ge)", "isotope": "17O", "quadrupole_coupling_size_MHz": 7.04, "highest_NQR_line_MHz": 2.01}, "O2": {"Vzz_1e21_V_per_m2": 9.72, "asymmetry": 0.75, "Vzz_axis": "at 16° to its shortest bond (to Ge)", "isotope": "17O", "quadrupole_coupling_size_MHz": 6.02, "highest_NQR_line_MHz": 1.66}, "O3": {"Vzz_1e21_V_per_m2": 8.73, "asymmetry": 0.21, "Vzz_axis": "towards a neighbouring Ge", "isotope": "17O", "quadrupole_coupling_size_MHz": 5.4, "highest_NQR_line_MHz": 1.61}, "O4": {"Vzz_1e21_V_per_m2": -8.74, "asymmetry": 0.85, "Vzz_axis": "at 89° to its shortest bond (to Ge)", "isotope": "17O", "quadrupole_coupling_size_MHz": 5.41, "highest_NQR_line_MHz": 1.47}}}, "structure": {"cell": {"a": 6.955, "b": 8.741, "c": 4.973, "beta": 103.91}, "sites": [["Ag", "2a", 0, 0, 0], ["Zr", "2a", 0, 0.6172, 0], ["Ge", "4c", 0.2095, 0.2888, 0.4143], ["O", "2b", 0, 0.2112, 0.5], ["O", "4c", 0.1069, 0.8035, 0.2759], ["O", "4c", 0.1654, 0.465, 0.254], ["O", "4c", 0.2466, 0.6482, 0.8181]], "relaxed_in": "r²SCAN", "starting_structure": "a calculated one from the Open Quantum Materials Database"}, "ground_state": {"method": "r²SCAN", "program": "dft", "energy_above_hull_meV_per_atom": 73, "magnetic_order": "antiferromagnetic"}, "notes_on_the_results": {"notes": ["By Löwdin's projections, O1's p orbital along the axis of Vzz holds 1.50 electrons, and the two across it 1.80 each on average; O2's p orbital along the axis of Vzz holds 1.55 electrons, and the two across it 1.76 each on average; O4's p orbital along the axis of Vzz holds 1.82 electrons, and the two across it 1.61 each on average. These counts move charge from anions to cations, so they compare only between sites with like neighbours, and to about 0.03 electron. In our tests such counts followed large changes of a gradient, but not always those of about 10%.", "Where the asymmetry is near 1, Vzz's sign and axis say little.", "The remaining notes are on the crystal's structure and ground state.", "Without a U, the gap in r²SCAN of a compound with moments on an open d shell can be several times too narrow."]}, "run_times": {"this_property": ["r²SCAN single point with electric field gradients (22 atoms, 144 k-points, spin-polarised): 46 s on 16 vCPUs (AMD EPYC).", "r²SCAN single point (22 atoms, 144 k-points, spin-polarised): 36 s on 16 vCPUs (AMD EPYC).", "Together these used 22 vCPU-minutes."]}}